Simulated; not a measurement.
{"formula": "Sb2F7", "space_group": "P2_1/m", "property": "point defect", "of": {"defect": "interstitial H"}, "method": {"name": "HSE06 supercell at one k-point, with the atoms held where r²SCAN+rVV10 left them after a search in PBEsol, and corrected for its size", "program": "VASP 6.6.1, with our DFT code for the band gap and the permittivities, and pydefect 0.10.1 for the correction", "known_error": "This sort of defect wasn't checked systematically, but donors' levels deeper than 0.1 eV were 0.3 eV from measured ones on average, and anion vacancies' 0.5 eV."}, "notes": ["Charges from +1 to −1 were calculated, in a supercell of 108 atoms whose images lie 10.7 Å apart. There, at one mean-value k-point, away from Γ, VASP relaxed 13 defect structures with PBEsol, and then, with r²SCAN+rVV10, the best at each charge that the defect held. A relaxation stops, often at its first step in the second functional, once it is predicted to gain under 4 meV more in the first or 8 meV in the second, and that gain is counted. One that runs out of steps may have up to 50 meV left. The size correction (after Kumagai and Oba) uses a static permittivity of 5 to 45 by axis.", "VASP then ran HSE06 on four of the defect's structures and on the perfect cell, with the atoms held. Those are the states that were stable in r²SCAN or might become so, and the hybrid hasn't tested any other charge. The valence-band top is the perfect cell's highest level, moved by r²SCAN's step from its k-point to the true top, and the gap of 5.3 eV is HSE06's by our DFT code. These values leave out spin–orbit coupling, which hardly changes the ground state's gap.", "Only its likeliest places were calculated, so a lower one may have been missed. Only the nearest neighbours are listed, so longer bonds may be left out.", "The remaining notes are on the crystal's structure and ground state.", "The gap of a halide in r²SCAN+rVV10 is typically 25 to 35% too narrow, by our tests."], "caution": "Some of these results are doubtful; see the notes after them.", "structure": {"cell": {"a": 4.664, "b": 10.726, "c": 10.687, "beta": 95.44}, "sites": [["Sb", "2e", 0.0788, 0.25, 0.4776], ["Sb", "2e", 0.6478, 0.25, 0.0795], ["Sb", "4f", 0.3055, 0.5608, 0.2274], ["F", "2e", 0.3424, 0.25, 0.624], ["F", "2e", 0.3667, 0.25, 0.935], ["F", "2e", 0.8087, 0.25, 0.3344], ["F", "2e", 0.8511, 0.25, 0.7868], ["F", "4f", 0.0905, 0.0091, 0.7829], ["F", "4f", 0.1367, 0.6246, 0.4476], ["F", "4f", 0.2434, 0.5803, 0.0414], ["F", "4f", 0.2955, 0.1241, 0.4062], ["F", "4f", 0.367, 0.129, 0.1512]], "relaxed_in": "r²SCAN+rVV10", "starting_structure": "a calculated one from the Materials Project"}, "values": {"host_band_gap_eV": 5.35, "stable_charges": [1, -1], "transition_levels": [{"charges": "+1/-1", "above_valence_band_eV": 3.15, "below_conduction_band_eV": 2.2}]}, "ground_state": {"method": "r²SCAN+rVV10", "program": "our DFT code", "energy_above_hull_meV_per_atom": 0, "magnetic_order": "none"}, "notes_on_the_results": {"notes": ["As the Fermi level rises through the gap, the defect's charge goes from +1 to −1. (+1/−1) lies 3.15 eV above the valence-band top and 2.20 eV below the conduction-band bottom. It takes more than one electron at once (negative U), and there the charge 0 lies 0.67 eV higher.", "Counting from the valence-band top, the study from r²SCAN+rVV10's energies, in the same gap, has (+1/0) at 3.02 eV; (0/−1) at 3.17 eV. That study's energy at a charge of 0 isn't plain r²SCAN's, whose self-interaction tends to spread a carrier. The trapped electron's energy is taken from its orbital, as calculated in the same structure without that carrier. Not all of that study's levels are settled.", "At a charge of +1, it has 2 F at 1.08 to 1.28 Å. At a charge of −1, it has 1 F at 0.99 Å, and 3 F atoms have moved 0.6 to 0.8 Å off their sites.", "With self-interaction taken out, the study in r²SCAN traps an electron 2.33 eV from the conduction-band bottom, at a charge of 0. Methods can differ by half an eV or more on such a carrier, even on one structure.", "In r²SCAN+rVV10 the lowest state at a charge of −1 came from the proton's own structure, and lies 1.05 eV below the best from the other starting structures. From +1 to that state the H stays bonded to F, and one Sb–F bond lengthens from 1.90 to 2.44 Å.", "HSE06 often makes so wide a gap too narrow, by a few tenths of an eV or, in the widest, by over 2 eV, so levels may lie further from one edge or both than is given, and one just inside the true gap may be missed."]}, "run_times": {"this_property": ["Our DFT code, r²SCAN single point, 2 runs (36 atoms): 13 s (20 k-points) and 61 s (72 k-points) on 4 vCPUs.", "Our DFT code, r²SCAN single point with band energies (36 atoms, 20 k-points, bands at 75 k-points): 3 s on one H100 GPU.", "Our DFT code, r²SCAN single point with band energies, 2 runs (36 atoms): 31 s (20 k-points, bands at 10 k-points) and 81 s (48 k-points, bands at 4 k-points) on 4 vCPUs.", "Our DFT code, HSE06 single point (36 atoms, 12 k-points): 99 s on 16 vCPUs (AMD EPYC).", "Our DFT code, r²SCAN DFPT Γ-point phonons, permittivity and Born charges with their ground state (36 atoms, 20 k-points, further k-points of its own for the field's response): 93 s on 16 vCPUs (AMD EPYC).", "pydefect, finite-size charge corrections, 26 runs: 2 to 9 s each on 4 vCPUs, summing to 1.9 min.", "Its runs, timed or not, include those on the perfect crystal, and the semilocal search for the defect's structures."]}}